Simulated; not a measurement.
{"formula": "Ba2Pd6ZnBi", "space_group": "C2/m", "property": "Bader charges", "method": {"name": "r²SCAN, with Bader's analysis of the density", "program": "our DFT code", "known_error": "In our tests on over 100 crystals, our DFT code's and VASP's mean charges of an element differed by 0.01 e in the median, and by about 0.3 e at most, in perchlorates, where our DFT code's match a calculation with all the electrons."}, "notes": ["Sites are numbered by element in the order of the structure's list, and are given only where an element's atoms differ by 0.05 e or more.", "A Bader charge is not an oxidation state: in a salt it's usually smaller, and in an alloy it also counts how the atoms share the space.", "Our own script averages the atoms' charges, and gives any maximum of the density on a bond between two like atoms of a non-metal or metalloid to those atoms.", "Electrons between the atoms, as in an electride, count as an atom's unless the density has a maximum there.", "The values leave out spin–orbit coupling."], "values": {"mean_charges_e": {"Ba": 1.34, "Pd": -0.49, "Zn": 0.24, "Bi": 0.05}, "charges_of_unlike_sites_e": {"Pd1": -0.42, "Pd2": -0.53}, "mean_basin_volumes_Å3": {"Ba": 27.3, "Pd": 22.7, "Zn": 15.7, "Bi": 27.7}}, "structure": {"cell": {"a": 12.532, "b": 5.703, "c": 8.761, "beta": 131.6}, "sites": [["Ba", "4i", 0.2619, 0, 0.7199], ["Pd", "4i", 0.2439, 0, 0.0992], ["Pd", "8j", 0.0228, 0.2386, 0.7758], ["Zn", "2a", 0, 0, 0], ["Bi", "2d", 0, 0.5, 0.5]], "relaxed_in": "r²SCAN", "starting_structure": "a calculated one from the Alexandria database"}, "ground_state": {"method": "r²SCAN", "program": "our DFT code", "energy_above_hull_meV_per_atom": 85, "magnetic_order": "none"}, "run_times": {"this_property": ["Our DFT code, r²SCAN single point with Bader charges (10 atoms, 384 k-points): 23 s on 16 vCPUs (Intel Xeon)."]}}